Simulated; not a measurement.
{"series": "Wet etching by water, with 6 further water molecules: Si(SiH₃)–SiH₃, with H or F on the centre", "what_changes": "the number of F groups on the centre", "about": "These values are gathered from the members' own records, and the series may have further members that aren't given here. A pair of members is compared in the methods that have both. The methods disagree on it if two put it in opposite orders, each by more than any stated margin, and it's otherwise too close to tell if one is within that margin. Signs are counted likewise. A percentage is null where the mean size is within the margin. Agreement between methods doesn't show that they're right.", "quantities": [{"quantity": "the free-energy barrier at 25 °C, in kJ/mol, as the largest rise from the separate reactants, their complex or an intermediate", "methods_and_checks": ["Each cluster is a free molecule, whose name gives the bond that breaks after a dash, or as atoms 1 and 2 of its SMILES, and one step's rate isn't a film's etch rate. The functionals' values are def2-TZVPD single points by PySCF 2.15.1, in SMD water unless another continuum is named, on B3LYP-D4's structures, which a learned potential proposed, and with B3LYP-D4's vibrations. Any CCSD(T) is Psi4 1.11's DLPNO, with MP2's correction to the basis limit and ωB97M-V's solvation. The separate reactants are the cluster alone, and the etchant with its waters, each at 1 mol/L but for water, which is pure. Every method's barrier is along the path whose top is the lowest found by ωB97M-V, though it may start from a minimum beside that path, and every method's highest free energy is on that same path, which needn't be the lowest by the other methods. These calculations missed their check against measurements. ωB97M-V's barriers are 13 kJ/mol (17%) off on average for molecules in water, and order 49 of 53 clearly different pairs rightly, but its differences are about as far off as the measured ones are large. Against films' etch rates it's 27 kJ/mol (30%) off for Si, Ge and their compounds, and 44 (54%) too low for metals' oxides. It orders only 24 of 35 clear pairs of films rightly, and wrongly makes nitride faster than silica in dilute HF, and Ge slower than Si in H₂O₂."], "members": [{"member": "SiH₂(SiH₃)–SiH₃", "note": "Direct.", "ωB97M-V": 119.4, "PBE0-D3(BJ)": 114.8, "r²SCAN-D4": 115.3, "LC-ωPBE-D3(BJ)": 125.4, "ωB97M-V in C-PCM": 137.8}, {"member": "Si(SiH₃)F₂–SiH₃", "note": "Associative.", "ωB97M-V": 66.1, "PBE0-D3(BJ)": 61.8, "r²SCAN-D4": 59.8, "LC-ωPBE-D3(BJ)": 76.4, "ωB97M-V in C-PCM": 78.9}], "agreement": {"margin": 4.0, "all methods": {"on_each_member's_sign": {"agree": 2, "disagree": 0}, "on_each_pair's_order": {"agree": 1, "disagree": 0}}, "PBE0-D3(BJ) against ωB97M-V": {"on_each_member's_sign": {"agree": 2, "disagree": 0}, "on_each_pair's_order": {"agree": 1, "disagree": 0}, "mean_difference": -4.45, "mean_absolute_difference_as_percent_of_the_mean_size": 4.8, "mean_absolute_difference_in_changes_between_members_as_percent_of_their_mean_size": 0.6}, "r²SCAN-D4 against ωB97M-V": {"on_each_member's_sign": {"agree": 2, "disagree": 0}, "on_each_pair's_order": {"agree": 1, "disagree": 0}, "mean_difference": -5.2, "mean_absolute_difference_as_percent_of_the_mean_size": 5.6, "mean_absolute_difference_in_changes_between_members_as_percent_of_their_mean_size": 4.1}, "LC-ωPBE-D3(BJ) against ωB97M-V": {"on_each_member's_sign": {"agree": 2, "disagree": 0}, "on_each_pair's_order": {"agree": 1, "disagree": 0}, "mean_difference": 8.15, "mean_absolute_difference_as_percent_of_the_mean_size": 8.8, "mean_absolute_difference_in_changes_between_members_as_percent_of_their_mean_size": 8.1}, "ωB97M-V in C-PCM against ωB97M-V": {"on_each_member's_sign": {"agree": 2, "disagree": 0}, "on_each_pair's_order": {"agree": 1, "disagree": 0}, "mean_difference": 15.6, "mean_absolute_difference_as_percent_of_the_mean_size": 16.8, "mean_absolute_difference_in_changes_between_members_as_percent_of_their_mean_size": 10.5}}}, {"quantity": "the path's highest free energy above the separate reactants at 25 °C, in kJ/mol", "methods_and_checks": ["Each cluster is a free molecule, whose name gives the bond that breaks after a dash, or as atoms 1 and 2 of its SMILES, and one step's rate isn't a film's etch rate. The functionals' values are def2-TZVPD single points by PySCF 2.15.1, in SMD water unless another continuum is named, on B3LYP-D4's structures, which a learned potential proposed, and with B3LYP-D4's vibrations. Any CCSD(T) is Psi4 1.11's DLPNO, with MP2's correction to the basis limit and ωB97M-V's solvation. The separate reactants are the cluster alone, and the etchant with its waters, each at 1 mol/L but for water, which is pure. Every method's barrier is along the path whose top is the lowest found by ωB97M-V, though it may start from a minimum beside that path, and every method's highest free energy is on that same path, which needn't be the lowest by the other methods. These calculations missed their check against measurements. ωB97M-V's barriers are 13 kJ/mol (17%) off on average for molecules in water, and order 49 of 53 clearly different pairs rightly, but its differences are about as far off as the measured ones are large. Against films' etch rates it's 27 kJ/mol (30%) off for Si, Ge and their compounds, and 44 (54%) too low for metals' oxides. It orders only 24 of 35 clear pairs of films rightly, and wrongly makes nitride faster than silica in dilute HF, and Ge slower than Si in H₂O₂."], "members": [{"member": "SiH₂(SiH₃)–SiH₃", "ωB97M-V": 119.4, "PBE0-D3(BJ)": 114.8, "r²SCAN-D4": 115.3, "LC-ωPBE-D3(BJ)": 125.4, "ωB97M-V in C-PCM": 137.8}, {"member": "Si(SiH₃)F₂–SiH₃", "ωB97M-V": 66.1, "PBE0-D3(BJ)": 61.8, "r²SCAN-D4": 59.8, "LC-ωPBE-D3(BJ)": 76.4, "ωB97M-V in C-PCM": 78.9}], "agreement": {"margin": 4.0, "all methods": {"on_each_member's_sign": {"agree": 2, "disagree": 0}, "on_each_pair's_order": {"agree": 1, "disagree": 0}}, "PBE0-D3(BJ) against ωB97M-V": {"on_each_member's_sign": {"agree": 2, "disagree": 0}, "on_each_pair's_order": {"agree": 1, "disagree": 0}, "mean_difference": -4.45, "mean_absolute_difference_as_percent_of_the_mean_size": 4.8, "mean_absolute_difference_in_changes_between_members_as_percent_of_their_mean_size": 0.6}, "r²SCAN-D4 against ωB97M-V": {"on_each_member's_sign": {"agree": 2, "disagree": 0}, "on_each_pair's_order": {"agree": 1, "disagree": 0}, "mean_difference": -5.2, "mean_absolute_difference_as_percent_of_the_mean_size": 5.6, "mean_absolute_difference_in_changes_between_members_as_percent_of_their_mean_size": 4.1}, "LC-ωPBE-D3(BJ) against ωB97M-V": {"on_each_member's_sign": {"agree": 2, "disagree": 0}, "on_each_pair's_order": {"agree": 1, "disagree": 0}, "mean_difference": 8.15, "mean_absolute_difference_as_percent_of_the_mean_size": 8.8, "mean_absolute_difference_in_changes_between_members_as_percent_of_their_mean_size": 8.1}, "ωB97M-V in C-PCM against ωB97M-V": {"on_each_member's_sign": {"agree": 2, "disagree": 0}, "on_each_pair's_order": {"agree": 1, "disagree": 0}, "mean_difference": 15.6, "mean_absolute_difference_as_percent_of_the_mean_size": 16.8, "mean_absolute_difference_in_changes_between_members_as_percent_of_their_mean_size": 10.5}}}, {"quantity": "the free energy of the whole reaction with the neutral reagent, between separate molecules with no explicit water at 25 °C, in kJ/mol", "methods_and_checks": ["Each cluster is a free molecule, whose name gives the bond that breaks after a dash, or as atoms 1 and 2 of its SMILES, and one step's rate isn't a film's etch rate. The functionals' values are def2-TZVPD single points by PySCF 2.15.1, in SMD water unless another continuum is named, on B3LYP-D4's structures, which a learned potential proposed, and with B3LYP-D4's vibrations. Any CCSD(T) is Psi4 1.11's DLPNO, with MP2's correction to the basis limit and ωB97M-V's solvation. The separate reactants are the cluster alone, and the etchant with its waters, each at 1 mol/L but for water, which is pure.", "Against eight measured equilibria, ωB97M-V's net reactions are 28 kJ/mol (109%) too favourable for the four in which HF replaces a borate's OH, and 6 (47%) off on average for the rest."], "members": [{"member": "SiH₂(SiH₃)–SiH₃", "ωB97M-V": -72.9, "PBE0-D3(BJ)": -51.1, "r²SCAN-D4": -63.9, "LC-ωPBE-D3(BJ)": -58.8, "CCSD(T)": -66.5, "ωB97M-V in C-PCM": -77.0}, {"member": "Si(SiH₃)F₂–SiH₃", "ωB97M-V": -133.8, "PBE0-D3(BJ)": -112.8, "r²SCAN-D4": -127.5, "LC-ωPBE-D3(BJ)": -120.1, "CCSD(T)": -129.5, "ωB97M-V in C-PCM": -138.4}], "agreement": {"margin": 4.0, "all methods": {"on_each_member's_sign": {"agree": 2, "disagree": 0}, "on_each_pair's_order": {"agree": 1, "disagree": 0}}, "PBE0-D3(BJ) against ωB97M-V": {"on_each_member's_sign": {"agree": 2, "disagree": 0}, "on_each_pair's_order": {"agree": 1, "disagree": 0}, "mean_difference": 21.4, "mean_absolute_difference_as_percent_of_the_mean_size": 20.7, "mean_absolute_difference_in_changes_between_members_as_percent_of_their_mean_size": 1.3}, "r²SCAN-D4 against ωB97M-V": {"on_each_member's_sign": {"agree": 2, "disagree": 0}, "on_each_pair's_order": {"agree": 1, "disagree": 0}, "mean_difference": 7.65, "mean_absolute_difference_as_percent_of_the_mean_size": 7.4, "mean_absolute_difference_in_changes_between_members_as_percent_of_their_mean_size": 4.4}, "LC-ωPBE-D3(BJ) against ωB97M-V": {"on_each_member's_sign": {"agree": 2, "disagree": 0}, "on_each_pair's_order": {"agree": 1, "disagree": 0}, "mean_difference": 13.9, "mean_absolute_difference_as_percent_of_the_mean_size": 13.4, "mean_absolute_difference_in_changes_between_members_as_percent_of_their_mean_size": 0.7}, "CCSD(T) against ωB97M-V": {"on_each_member's_sign": {"agree": 2, "disagree": 0}, "on_each_pair's_order": {"agree": 1, "disagree": 0}, "mean_difference": 5.35, "mean_absolute_difference_as_percent_of_the_mean_size": 5.2, "mean_absolute_difference_in_changes_between_members_as_percent_of_their_mean_size": 3.4}, "ωB97M-V in C-PCM against ωB97M-V": {"on_each_member's_sign": {"agree": 2, "disagree": 0}, "on_each_pair's_order": {"agree": 1, "disagree": 0}, "mean_difference": -4.35, "mean_absolute_difference_as_percent_of_the_mean_size": 4.2, "mean_absolute_difference_in_changes_between_members_as_percent_of_their_mean_size": 0.8}}}]}